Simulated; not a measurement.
{"formula": "(C6H6O2)(C10H2N4)", "space_group": "P-1", "property": "band gap", "method": {"name": "HSE06, without phonons or spin–orbit coupling, but for the values that name the coupling", "program": "dft", "known_error": ""}, "notes": ["Coordinates of k are in the reciprocal axes of the conventional cell."], "values": {"band_gap_eV": 1.53, "gap_type": "indirect", "valence_top_at": "Γ", "conduction_bottom_at": "zone-boundary point k = (0.5, 0, 0)", "least_direct_gap_eV": 1.67, "least_direct_gap_at": "Γ", "band_gap_with_spin_orbit_eV": 1.53}, "structure": {"cell": {"a": 6.331, "b": 7.108, "c": 8.196, "alpha": 109.95, "beta": 110.5, "gamma": 91.74}, "sites": [["C", "2i", 0.0264, 0.0868, 0.187], ["C", "2i", 0.1091, 0.4867, 0.8758], ["C", "2i", 0.1075, 0.6319, 0.1862], ["C", "2i", 0.1712, 0.0525, 0.9451], ["C", "2i", 0.1971, 0.1385, 0.1327], ["C", "2i", 0.2169, 0.4717, 0.7472], ["C", "2i", 0.216, 0.6179, 0.0623], ["C", "2i", 0.2114, 0.7685, 0.3762], ["H", "2i", 0.0482, 0.1534, 0.3334], ["H", "2i", 0.3136, 0.0251, 0.7666], ["H", "2i", 0.3502, 0.2459, 0.2353], ["H", "2i", 0.3802, 0.7101, 0.1085], ["O", "2i", 0.3367, 0.1133, 0.8953], ["N", "2i", 0.287, 0.8803, 0.5307], ["N", "2i", 0.3025, 0.4562, 0.6406]], "relaxed_in": "r²SCAN+rVV10", "starting_structure": "a measured one from the Crystallography Open Database"}, "ground_state": {"method": "r²SCAN+rVV10", "program": "dft", "energy_above_hull_meV_per_atom": 347, "band_gap_eV": 0.88, "magnetic_order": "none"}, "notes_on_the_results": {"notes": ["Spin–orbit coupling doesn't change the gap in r²SCAN on this structure, and so is taken not to change HSE06's."]}, "run_times": {"this_property": ["HSE06 single point with band energies (30 atoms, 48 k-points, bands at 4 k-points): 23 s on 32 vCPUs (AMD EPYC).", "r²SCAN single point, 2 runs (30 atoms): 7 s (36 k-points) and 10 s (150 k-points) on 16 vCPUs (AMD EPYC).", "r²SCAN single point with band energies, 2 runs (30 atoms, 96 k-points): 10 s (bands at 14 k-points) and 15 s (bands at 197 k-points) on 16 vCPUs (AMD EPYC).", "r²SCAN+SOC single point with band energies (30 atoms, 48 k-points, with a search for the band edges over many further k-points): 13 s on 16 vCPUs (Intel Xeon).", "Together these used 27 vCPU-minutes.", "Of these, the runs added for a study of the band edges with spin–orbit coupling (methods run: r²SCAN, r²SCAN+SOC) used 15 vCPU-minutes.", "A calculation may also rest on runs that weren't added for it."]}}